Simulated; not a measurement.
{"property": "core-level binding energies and their shifts (XPS)", "surface": "bare NiAl(110)", "species": "F2 (fluorine), after a reaction on the surface. It is split into 2 × F (bonded to the surface's Al). Within the adsorbate 1 F–F bond opened.", "structure_from": "r²SCAN+rVV10 in our DFT code relaxed it, after a search with a learned potential. That search was for the whole adsorbate and met this product on the way, so other products may lie lower, and the barrier to it wasn't calculated. In that functional it lies at -7.71 eV from the clean slab and the free adsorbate.", "series": ["Core levels of the products of the adsorption of the halogens on bare NiAl(110), changing the halogen", "Core levels of the products of the adsorption of fluorinating gases on bare NiAl(110), changing the gas", "Core levels of the products of the adsorption of F2 on bare silicides and aluminides, changing the compound"], "slab": "The slab was cut from the bulk crystal, with 4 atomic layers. The lowest 2 are held at the bulk's places. Here its cell has 32 Ni, 32 Al and 2 F in all, on 0.92 nm², which makes 1.08 of the added species per nm².", "definition": "A binding energy is the energy that takes one electron out of that atom's core shell, with the other electrons relaxed and the nuclei held, as in the main line of an X-ray photoelectron spectrum (XPS). It counts from the Fermi level. For a shift from a gas, the clean face's work function is added. A shift is this line less the other, so that a positive one is a higher binding energy. Its initial-state part is the change in the depth of the shell's Kohn–Sham level without a hole, and its final-state part is the rest, which is negative where the hole is better screened. Satellites, multiplets and vibrations are left out.", "method": "Plane-wave PAW DFT in VASP 6.6.1, in r²SCAN, RPBE and PBEsol, all on that one structure, with a cutoff of 450 eV, real-space projectors, Gaussian smearing of 0.15 eV, a Γ-centred 3×3 mesh, and the Coulomb kernel cut off across the vacuum. The PAW files are Ni, Al_GW and F. Each energy is the difference of two self-consistent total energies, with and without the hole (ΔSCF). The hole is spherical and has no spin, and the rest of the core is frozen. The runs have no spin. The electron goes to the Fermi level. Our own classical correction, for a charge and its mirror image with the calculated dipole, takes out the repulsion of the hole's periodic images. Charges are Bader's, from critic2, and count the hole's own. They're only a rough guide to a shift, since a hole makes its atom's basin swell, and the border between two atoms of one element moves easily. So a species' gain of Bader electrons overstates what the hole draws from the slab, most of all where its atom is bonded to the surface. A bond here is a distance within about 0.4 Å of the sum of two covalent radii.", "scale": "The calculation gives only differences, so each functional is made to match one measured line of each element, which no shift depends on: F 1s at 694.31 eV in HF gas (as given by Beach, 1985); Al 2p3/2 at 72.7 eV from the Fermi level in aluminium (as given by Preobrajenski et al., 2021); Ni 2p3/2 at 852.8 eV from the Fermi level in NiAl (as given by Hsu et al., 1988).", "known_errors": "Our lab check was on faces of metals, clean and with atoms or small molecules. r²SCAN missed 19 measured shifts of the substrate's own top atoms by 0.07 eV on average, or 20% of their mean size (RPBE by 0.06 eV and PBEsol by 0.06 eV), and by 0.1 at most, and had the right sign in 15 of the 15 of 0.2 eV or more. It missed 34 binding energies by 0.20 eV on average, or 0.05% (RPBE by 0.26 eV and PBEsol by 0.27 eV), and by 0.7 at most. In a change of those from one species or surface to another it missed by 0.29 eV, or 23% of the changes' mean size. That met our own marks. It had no case like this one, with such a species on this sort of substrate, so these values' errors may be larger. The scale of Al is set in a metallic crystal, and carries over to other materials less well. On such scales r²SCAN's binding energies of gases were off from measurements by -0.1 to +0.1 eV for Sn, -1.2 to -0.3 eV for Ti, -1.1 to -0.3 eV for Cr, +0.3 to +0.4 eV for Fe and +0.2 to +0.9 eV for Co (at most 0.3%), and no other element was tested. A distance between such a line and another element's has that error too, and shifts between like compounds should be surer. On the molecules by which we chose the PAW files, r²SCAN's shifts differed on average from those of all-electron PySCF, whose whole core relaxes, by 0.03 eV for F (3%; 8 molecules; 0.01 eV in the final-state part alone), 0.15 eV for Al (6%; 6 molecules; 0.09 eV in the final-state part alone) and 0.08 eV for Ni (8%; 3 molecules; 0.23 eV in the final-state part alone). In tests on Al, Cu or Ru, a line moved by 0.02 eV on average and 0.07 at most with the holes twice as far apart, at the same coverage (6 holes, in PBEsol); by 0.01 eV on average and 0.02 at most with a finer k-mesh (6 holes, in PBEsol); by 0.04 eV on average and 0.14 at most with a cutoff of 600 eV and exact projectors (6 holes, in r²SCAN). At the top of a tall species the holes' distance moved one by 0.11 eV. No thicker slab of a metal was tested. No shift of a surface species from a free molecule was checked against measurements, and such a one also has the error of the face's vacuum level. The lines are for this coverage, and include the field of the species in the other cells. In three PBEsol tests outside metals, a quarter of the coverage moved a line by 0.14 to 0.37 eV, or 14 to 27% of the species' change to the vacuum level. A line also depends on its structure: bonds 0.02 Å shorter moved one molecule's Hf 4f by 0.22 eV.", "substrate": {"about": "Its own lines are of a hole in a supercell of 128 atoms of the bulk crystal, at the slab's calculated lattice. The scales' crystals have lattices of their own, so even a pure metal's line can differ a little from the one that sets its scale.", "binding_energy_eV": {"Ni 2p3/2": {"r²SCAN": 852.87, "RPBE": 852.87, "PBEsol": 852.87}, "Al 2p3/2": {"r²SCAN": 72.42, "RPBE": 72.48, "PBEsol": 72.46}}, "clean_face's_work_function_eV": {"r²SCAN": 4.83, "RPBE": 4.62, "PBEsol": 4.81}, "work_function_with_the_species_in_r²SCAN_eV": 4.92}, "lines": [{"line": "F 1s", "atom": "F1", "which_is": "F, bonded to 2 Al of the surface", "atoms_like_it_with_itself": 2, "bond_lengths_ang": {"surface Al": [1.86, 1.93]}, "height_over_the_clean_face's_outermost_heavy_atom_ang": 1.5, "binding_energy_eV": {"r²SCAN": 684.95, "RPBE": 684.89, "PBEsol": 684.98}, "shifts": [{"from": "free F2's F bonded to F", "eV": {"r²SCAN": -6.97, "RPBE": -7.17, "PBEsol": -7.05}, "initial-state_part_in_r²SCAN_eV": -2.52, "final-state_part_in_r²SCAN_eV": -4.45}], "in_r²SCAN": {"bader_charge_without_and_with_the_hole_e": [-0.93, -0.16], "species'_gain_of_bader_electrons_with_the_hole": 0.25, "correction_for_the_hole's_images_already_included_eV": -0.01}}, {"line": "Al 2p3/2", "atom": "Al2", "which_is": "surface Al bonded to 6 Ni and 2 Al, and to 2 F of the species", "atoms_like_it_with_itself": 1, "bond_lengths_ang": {"Ni": [2.58, 2.58, 2.59, 2.59, 2.66, 2.66], "Al": [2.81, 2.81], "species F": [1.86, 1.87]}, "height_over_the_clean_face's_outermost_heavy_atom_ang": 0.3, "binding_energy_eV": {"r²SCAN": 73.63, "RPBE": 73.62, "PBEsol": 73.56}, "shifts": [{"from": "the substrate's own line", "eV": {"r²SCAN": 1.2, "RPBE": 1.14, "PBEsol": 1.1}, "initial-state_part_in_r²SCAN_eV": 1.09, "final-state_part_in_r²SCAN_eV": 0.11}], "in_r²SCAN": {"bader_charge_without_and_with_the_hole_e": [1.97, 0.98], "correction_for_the_hole's_images_already_included_eV": 0.0}}, {"line": "Al 2p3/2", "atom": "Al3", "which_is": "surface Al bonded to 6 Ni and 4 Al, and to F of the species", "atoms_like_it_with_itself": 2, "bond_lengths_ang": {"Ni": [2.48, 2.48, 2.55, 2.57, 2.57, 2.67], "Al": [2.81, 2.91, 3.01, 3.01], "species F": [1.93]}, "height_over_the_clean_face's_outermost_heavy_atom_ang": 0.1, "binding_energy_eV": {"r²SCAN": 72.94, "RPBE": 72.97, "PBEsol": 72.95}, "shifts": [{"from": "the substrate's own line", "eV": {"r²SCAN": 0.51, "RPBE": 0.49, "PBEsol": 0.5}, "initial-state_part_in_r²SCAN_eV": 0.68, "final-state_part_in_r²SCAN_eV": -0.17}], "in_r²SCAN": {"bader_charge_without_and_with_the_hole_e": [1.73, 0.4], "correction_for_the_hole's_images_already_included_eV": 0.0}}], "agreement_of_the_functionals": {"shifts_whose_sign_they_agree_on": 3, "shifts_whose_sign_they_disagree_on": 0, "their_mean_span": "0.11 eV, or 4% of the shifts' mean size"}, "clean_face's_top_atoms'_binding_energies_in_r²SCAN_eV": ["Al bonded to 6 Ni and 4 Al, 0.0 Å deep: 72.25", "Al bonded to 8 Ni and 6 Al, 2.1 Å deep: 72.27"], "structure": {"about": "In Å, with z along the outward normal. The atoms with lines are numbered, and the rest of the species and the slab's nearest atoms follow.", "cell_ang": [[11.43, 0.0, 0.0], [-5.715, 8.082, 0.0], [0.0, 0.0, 18.0]], "atoms": ["F1 0.00 0.00 0.00", "Al2 1.41 0.01 -1.21", "Al3 4.22 0.01 -1.34", "F 2.83 0.03 0.00", "Al -1.39 0.02 -1.34", "Ni 5.66 2.00 -1.67", "Ni 5.66 -1.98 -1.67", "Ni 2.82 0.01 -3.47", "Ni 2.81 -2.10 -1.73", "Ni 2.81 2.13 -1.73", "Ni 0.02 -2.10 -1.73", "Ni 0.01 2.12 -1.73", "Ni 0.01 0.01 -3.47", "Ni 5.69 0.01 -3.58", "Al 7.13 0.01 -1.45", "Al 4.26 -2.00 -3.58", "Al 4.26 2.03 -3.58", "Al 1.41 -2.02 -3.60", "Al 1.41 2.05 -3.60"]}, "run_times": ["the ground state of a slab in VASP, in PBEsol and then RPBE and then r²SCAN (66 atoms): 895 s on 16 vCPUs (AMD EPYC).", "a core hole of a slab in VASP, in PBEsol and then RPBE and then r²SCAN, 3 runs (66 atoms): 741 to 902 s each on 16 vCPUs (AMD EPYC)."]}